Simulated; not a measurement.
{"film": "amorphous InGaZnO₄ (cooled at 3 K/ps)", "defect": "an oxygen vacancy", "method": "Plane-wave PAW DFT in VASP 6.6.1, with the potentials In_d, Ga_d_GW, Zn, O and H, at 450 eV, in a periodic amorphous cell of about 72 metal atoms, made self-consistent at the one k-point (¼, ¼, ¼). Each run begins with a rough one in PBEsol, which in a charged cell gives a BRMIX warning, as it starts from neutral atoms. Every run is a single point at a structure that r²SCAN relaxed in our DFT code, in a cell that a learned potential had quenched. A defect's structure is a minimum from a search about one site. It needn't be the lowest there, nor its charge the stable one. The cell has one defect for about 100 O, and a uniform background cancels any charge. Its O are matched to the perfect film's by the least movement, which also names any vacant site, and a distance from the defect is from the nearest of that site and its H. r²SCAN and LAK are meta-GGAs, and HSE06 is a screened hybrid. A shift is a core electron's binding energy, as XPS sees it, less its element's mean in the perfect cell. An initial-state shift has no hole, and is that of the depth of r²SCAN's 1s level, for the metals too. A shift with the hole comes from the cost in total energy of taking an electron from one atom's O 1s, In 3d, Ga 2p or Zn 2p shell and out of the cell, while the valence electrons relax, without spin, and the atoms and the other core electrons are held. That cost less the 1s level's depth is set against its mean over eight O, or two atoms of that metal, drawn at random from the perfect cell, and the difference is added to the initial-state shift. A defect's cell is aligned with the perfect one on the levels of the half of the atoms that lie furthest from the defect. The atoms described are any hydroxyl's O, the nearest metal to any H on metal and, where electrons are trapped, the nearby metal or pair of metals whose spheres gain most s electrons in r²SCAN. Beside an H, those must also match the metals that hold the electrons in our DFT code. If that leaves no O or no metal, the most changed one is added, which is that within 4 Å whose 1s level the defect moves most, up or down. In, Ga and Zn count as bonded to O within 2.65, 2.35 and 2.5 Å, and to H within 2.45, 2.2 and 2.25, and H to O within 1.3.", "film's_making": "The film is modelled by 8 cubic, periodic and stoichiometric cells of 168 atoms, with no surface and no hydrogen of their own. A learned potential cooled each from a melt, at 3 K/ps from 1,900 to 700 K, at no pressure. r²SCAN relaxed the cells to zero pressure, though a cube keeps a shear stress of about 1 GPa, and aged them: it put a vacancy (neutral, and +2) or a proton at each O, or a hydride beside each metal atom, relaxed, undid that and relaxed again, and kept any form that was over 0.04 eV lower with no O–O or metal–metal bond. A wider search can still find lower ones. A sputtered or ALD film isn't made so, and its structure may differ.", "known_errors": "An initial-state shift can have the wrong sign beside a defect: in our first 450 or so defects, r²SCAN's hole added 0.4 to 1.0 eV at a hydroxyl, and took 0.3 to 1.0 eV from a metal with trapped electrons, 0.2 ± 0.1 from a hydride's metal and 0.1 ± 0.2 from an O beside a vacancy. Beside a charged defect that was alone, with no free carriers, the shifts would be roughly 0.2 eV higher for each positive charge and lower for each negative one, which can be 100% of them, and that isn't added. The few drawn atoms leave the zero of the shifts with a hole unsure by about 0.04 eV, or 8% of a shift of 0.5 eV. In five defects' cells, a cutoff of 600 eV or four k-points moved r²SCAN's shifts by at most 0.01 eV, or 2% of their mean size. Between gases, such shifts were within about 5% of those of PySCF with all electrons, though each metal had only two or three gases. No larger cell was tried, and no second code has repeated a film.", "lab_check": "Against hydroxyls' measured O 1s shifts in eight crystalline hydroxides and oxyhydroxides, r²SCAN's were 14% (0.16 eV) off on average, mostly too small, which passes our bar of 25%. LAK's and HSE06's were 12% off. In amorphous InGaZnO₄, ZnGa₂O₄ and ZnAl₂O₄, seven separations of O 1s from a metal's line, less the same in that metal's own oxide, were 92% (0.23 eV) off in r²SCAN, which misses that bar, though the sources themselves scatter by 0.1 to 0.3 eV. The shifts of metal–metal bonds in GaSe and InSe had the right sign and were 33% too small, but are too few for a test. No shift at a vacancy or a hydride was checked.", "series": "XPS shifts: oxygen vacancies in amorphous InGaZnO₄ (cooled at 3 K/ps)", "cell": {"name": "cell 8, site 166", "atoms_with_no_defect": "In24 Ga24 Zn24 O96", "side_Å": 12.8, "film's_density_g/cm³": 5.88}, "charge": "0", "metals_about_the_vacant_site_in_the_perfect_film": "In3", "atoms_within_4_Å_of_the_defect_or_described_below,_by_their_numbers_in_this_cell,_xyz_in_Å": "the vacant site: 0.00 0.00 0.00; In 12: -0.98 -1.34 -0.09; In 8: -0.89 1.35 1.27; O 130: 1.13 1.89 0.38; In 16: 1.67 0.87 -1.46; O 155: -0.03 0.42 -2.77; Ga 37: 2.22 0.82 1.68; O 153: 0.52 -2.87 0.24; O 127: 1.94 -1.07 2.07; O 88: 0.63 1.04 2.78; O 72: -1.71 2.62 -0.40; O 165: 3.16 0.37 0.07; O 146: -1.11 -2.34 -2.17; O 90: -2.85 -0.24 -1.93; Ga 27: 0.63 -0.69 3.41; Ga 39: -1.44 -0.79 -3.18; Ga 34: 2.07 -2.69 1.22; O 157: -2.80 0.98 2.06; O 139: -1.02 -1.35 3.30; O 113: 2.65 -0.57 -2.66; O 163: 1.10 2.78 -2.36; O 137: -2.19 -3.14 0.26; Ga 24: -0.59 3.42 -1.67", "atoms": [{"line": "O 1s of atom 130", "is": "the most changed O within 4 Å", "neighbours_(and_how_many_O_each_metal_has)": "Ga at 1.88 Å (4 O), Ga at 2.00 Å (5 O), In at 2.18 Å (5 O), In at 2.28 Å (5 O)", "from_the_defect_Å": 2.24, "in_the_perfect_film": "Ga at 1.81 Å (4 O), Ga at 1.94 Å (5 O), In at 2.29 Å (6 O), In at 2.29 Å (6 O)", "moved_from_there_Å": 0.28, "initial-state_shift_in_r²SCAN_eV": 0.61, "of_which_the_change_from_the_perfect_film_eV": 0.85, "shift_with_the_hole_eV": {"r²SCAN": 0.58, "LAK": 0.56, "HSE06": 0.6}}, {"line": "In 3d of atom 12", "is": "a metal with a share of the trapped electrons", "neighbours": "O at 2.17, 2.20 and 2.31 Å; nearest metal In at 3.01 Å", "from_the_defect_Å": 1.66, "in_the_perfect_film": "O at 1.99, 2.10, 2.22, 2.34, 2.39 and 2.52 Å; nearest metal Ga at 3.10 Å", "moved_from_there_Å": 0.53, "s_electrons_gained_in_r²SCAN": 0.23, "initial-state_shift_in_r²SCAN_eV": 0.42, "of_which_the_change_from_the_perfect_film_eV": 0.28, "shift_with_the_hole_eV": {"r²SCAN": -0.17, "LAK": -0.13, "HSE06": -0.2}}], "other_atoms_within_4_Å": {"columns": "the atom (and its neighbours), its distance from the defect in Å, its initial-state shift in r²SCAN, and the change in that from the perfect film, in eV", "rows": ["In 8 (5 O, was 6 O) 2.06 -0.05 0.39", "In 16 (5 O, was 6 O) 2.39 0.90 0.77", "O 155 (InGa2Zn) 2.80 -0.13 0.23", "Ga 37 (5 O) 2.90 0.19 0.31", "O 153 (In2Ga, was In2GaZn) 2.92 -0.10 0.00", "O 127 (Ga3) 3.03 0.06 0.23", "O 88 (InGa2) 3.04 -0.45 0.13", "O 72 (In2GaZn) 3.16 0.25 0.04", "O 165 (InGa2) 3.18 0.14 0.34", "O 146 (In2GaZn) 3.38 0.37 0.19", "O 90 (In2Ga, was In3Ga) 3.45 -0.33 -0.32", "Ga 27 (4 O) 3.54 -0.25 0.16", "Ga 39 (5 O) 3.58 0.00 0.05", "Ga 34 (4 O) 3.61 0.04 0.04", "O 157 (In2Zn2) 3.62 -0.48 -0.28", "O 139 (InGaZn) 3.71 -0.44 0.12", "O 113 (In2Zn2) 3.80 0.64 0.27", "O 163 (InGa2Zn) 3.80 0.60 0.13", "O 137 (In3Ga) 3.84 0.34 -0.18", "Ga 24 (5 O) 3.85 0.17 0.11"]}, "initial-state_shifts_in_r²SCAN_of_the_cell's_95_O": {"mean_change_from_the_perfect_film_of_the_14_within_4_Å_eV": 0.12, "greatest_eV": {"here": 0.89, "at_the_same_sites_in_the_perfect_film": 0.76}, "number_over_+0.8_eV": {"here": 1, "at_the_same_sites_in_the_perfect_film": 0}}, "mean_seconds_for_one_hole_on_16_vCPUs,_with_the_last_two_starting_from_r²SCAN's_orbitals": {"the start in PBEsol": 213, "r²SCAN": 392, "LAK": 574, "HSE06": 2632}, "run_times": ["r²SCAN ground state, with core levels and field gradients, in VASP, 2 runs (167 to 168 atoms): 675 to 799 s each on 16 vCPUs (AMD EPYC, Intel Xeon).", "single points with a core hole in r²SCAN, then LAK, then HSE06, in VASP, 2 runs (167 atoms): 3,625 to 3,997 s each on 16 vCPUs (AMD EPYC, Intel Xeon).", "LAK ground state, with core levels and field gradients, in VASP (167 atoms): 456 s on 16 vCPUs (AMD EPYC).", "HSE06 ground state, with core levels and field gradients, in VASP (167 atoms): 2,570 s on 16 vCPUs (Intel Xeon)."]}